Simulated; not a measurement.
{"material": "amorphous Si₇₈C₂₂ at 2.515 g/cm³", "family": "covalent amorphous films", "design": {"base": "Si", "second": "C", "second_percent": 22, "third": null, "third_percent": 0, "fourth": null, "fourth_percent": 0, "packing": 104}, "nominal_atomic_percent": {"C": 22.0, "Si": 78.0}, "method": "One cell of this glass, which learned potentials quenched from the melt and DFT then relaxed. One cell's values scatter about the glass's. Springs hindered gas molecules from forming while it was hot, and where there is Si they also hinder any O from bonding to C or H. The density is an input. So fast a quench leaves far more dangling bonds than a real film has, and the composition may really crystallise or unmix. VASP then calculated the cells in r²SCAN+rVV10 at one k-point, without spin. A learned potential proposes how the ions follow a strain or a field, and directions in which it slides are pinned. That can leave one cell's modulus a fifth too high. The moduli are Voigt's averages, an upper bound. Neighbours are counted within 0.4 Å of the sum of their covalent radii but not across four-membered rings, and their means are over the atoms other than hydrogen. The mean bond length averages each kind of bond's median, and leaves out bonds to hydrogen. The formation energy is from the elements' crystals and molecules, with no correction. The electrons' responses are plain r²SCAN's. The spectrum is of independent electrons on a finer mesh, with the empty bands raised by HSE06's shift. The index is at 633 nm, from ε∞ in a finite field, with that spectrum's dispersion.", "check_against_measurements": {"summary": "Against measurements on deposited films, at their measured densities, this method's mean error, and its root-mean-square error in a change, were: Young's modulus 15% high and 31% (9 cases, and 4 with no value); index 31% high and 76% (10 cases, and 7 with no value); dielectric constant κ 4% low and 23% (13 cases, and 1 with no value). Over amorphous materials of all sorts, they were 1% high and 2% for 50 bond lengths, and 1% high and 13% for 53 coordination numbers. The index did no better than predicting no change. No formation energy or thermal conductivity was compared.", "properties": {"Young's modulus": {"bar": "missed, with an error in a change of 31%, against a bar of 22% and 143% for predicting no change", "least_change_taken_as_resolved": "37%"}, "dielectric constant κ": {"bar": "missed, with an error in a change of 23%, against a bar of 15% and 40% for predicting no change", "least_change_taken_as_resolved": "27%"}, "mean bond length": {"bar": "missed, with an error in a change of 2.7% among films, against a bar of 2% and 22% for predicting no change", "least_change_taken_as_resolved": "4%"}, "mean coordination number": {"bar": "missed, with an error in a change of 13% (15% among films), against a bar of 10% and 69% for predicting no change", "least_change_taken_as_resolved": "17%"}}, "failed": {"refractive index": "an error in a change of 76%, against a bar of 3.5% and 18% for predicting no change"}}, "atoms_in_the_cell": {"C": 22, "Si": 78}, "density_g_per_cm3": 2.515, "youngs_modulus_gpa": 149.854, "mean_coordination": 3.94, "mean_bond_length_angstrom": 2.17, "formation_energy_ev_per_atom": 0.243, "pressure_gpa": -2.566, "bulk_modulus_gpa": 86.436, "shear_modulus_gpa": 61.87, "failures": [], "structure_from_the_learned_potential": {"cubic_cell_side_angstrom": 11.747, "positions_angstrom": {"C": [[2.747, 3.449, 10.722], [8.981, 4.82, 8.636], [4.659, 10.507, 9.927], [2.679, 0.603, 11.245], [5.538, 4.315, 0.611], [3.544, 2.403, 1.841], [5.401, 1.741, 10.941], [0.481, 5.506, 0.031], [11.507, 5.518, 6.893], [5.046, 4.458, 9.323], [0.502, 2.464, 0.69], [2.205, 6.028, 8.992], [6.841, 2.472, 7.937], [4.011, 6.24, 11.31], [3.993, 1.577, 8.458], [9.696, 1.955, 8.823], [7.342, 6.097, 10.483], [9.203, 3.281, 5.966], [1.016, 0.973, 9.065], [0.163, 3.968, 9.305], [11.099, 6.912, 9.672], [0.334, 2.234, 6.715]], "Si": [[7.23, 2.224, 3.032], [3.863, 2.132, 6.619], [7.688, 6.149, 8.599], [2.384, 10.56, 6.82], [4.338, 6.639, 4.913], [4.299, 2.96, 0.205], [4.95, 1.359, 2.822], [1.221, 11.575, 2.886], [7.201, 7.656, 11.546], [8.636, 3.156, 7.823], [9.213, 7.377, 0.989], [8.569, 8.032, 7.338], [6.94, 0.574, 7.825], [6.395, 9.671, 10.102], [2.796, 7.72, 8.32], [9.157, 2.392, 10.581], [11.281, 1.357, 3.605], [5.416, 2.583, 9.213], [2.92, 7.782, 11.481], [0.43, 9.757, 1.636], [5.661, 5.341, 7.776], [10.736, 5.378, 8.625], [10.654, 1.442, 0.402], [10.506, 6.146, 11.302], [0.942, 5.845, 1.836], [7.186, 3.659, 1.225], [2.605, 1.791, 9.731], [4.627, 11.518, 8.302], [2.044, 8.01, 1.879], [10.634, 8.463, 8.716], [7.566, 3.548, 4.905], [0.977, 8.665, 7.253], [5.904, 3.369, 6.522], [7.48, 11.016, 0.181], [5.444, 11.143, 1.51], [3.392, 5.012, 9.973], [2.715, 10.638, 4.528], [8.699, 6.672, 5.342], [10.529, 1.901, 5.71], [1.272, 4.784, 7.966], [5.688, 5.373, 10.829], [8.647, 10.649, 2.28], [1.1, 6.705, 10.397], [7.195, 1.618, 11.561], [0.36, 3.196, 2.433], [9.352, 9.553, 5.592], [10.315, 11.47, 6.589], [9.157, 0.16, 8.545], [7.422, 10.084, 4.216], [1.888, 3.331, 6.315], [8.779, 4.748, 10.547], [3.508, 8.541, 3.706], [10.511, 7.881, 4.48], [5.59, 9.196, 2.878], [6.962, 5.834, 3.993], [0.908, 3.807, 11.111], [8.631, 5.408, 2.192], [6.116, 7.14, 1.93], [2.364, 5.195, 4.796], [4.773, 7.407, 7.099], [4.451, 0.069, 11.246], [11.255, 10.926, 11.512], [2.072, 1.345, 1.131], [9.561, 10.155, 10.095], [6.251, 11.071, 6.011], [10.803, 4.993, 3.168], [3.071, 9.495, 9.913], [9.32, 1.117, 2.374], [10.209, 8.901, 2.414], [0.555, 6.846, 5.755], [2.665, 4.167, 2.608], [0.809, 0.446, 7.246], [10.212, 4.875, 5.617], [4.391, 5.628, 1.339], [11.525, 2.315, 8.595], [1.419, 11.31, 10.296], [4.399, 0.455, 4.973], [6.442, 9.119, 7.597]]}}, "structure_relaxed_by_dft": {"cubic_cell_side_angstrom": 11.747, "positions_angstrom": {"C": [[2.739, 3.443, 10.737], [8.996, 4.822, 8.634], [4.714, 10.5, 9.949], [2.672, 0.584, 11.247], [5.538, 4.304, 0.605], [3.56, 2.377, 1.846], [5.401, 1.731, 10.952], [0.486, 5.525, 0.047], [11.529, 5.528, 6.889], [5.046, 4.455, 9.313], [0.484, 2.456, 0.675], [2.226, 6.014, 8.981], [6.837, 2.474, 7.936], [4.001, 6.251, 11.31], [3.985, 1.588, 8.473], [9.684, 1.942, 8.82], [7.337, 6.095, 10.483], [9.191, 3.292, 5.949], [1.003, 0.967, 9.082], [0.156, 3.977, 9.314], [11.111, 6.923, 9.655], [0.306, 2.234, 6.733]], "Si": [[7.236, 2.224, 3.024], [3.848, 2.137, 6.621], [7.691, 6.128, 8.598], [2.384, 10.585, 6.842], [4.237, 6.687, 4.953], [4.3, 2.949, 0.202], [4.951, 1.357, 2.835], [1.195, 11.585, 2.885], [7.193, 7.652, 11.584], [8.632, 3.159, 7.817], [9.215, 7.362, 0.983], [8.575, 7.998, 7.334], [6.929, 0.576, 7.762], [6.519, 9.67, 10.198], [2.842, 7.705, 8.344], [9.128, 2.388, 10.567], [11.309, 1.41, 3.605], [5.414, 2.589, 9.221], [2.908, 7.796, 11.476], [0.398, 9.771, 1.606], [5.652, 5.358, 7.765], [10.746, 5.383, 8.618], [10.624, 1.445, 0.393], [10.509, 6.158, 11.286], [0.894, 5.907, 1.87], [7.191, 3.624, 1.211], [2.593, 1.794, 9.743], [4.644, 11.544, 8.348], [2.042, 8.053, 1.87], [10.66, 8.458, 8.668], [7.535, 3.551, 4.895], [1.027, 8.65, 7.261], [5.891, 3.384, 6.525], [7.326, 11.059, 0.352], [5.332, 11.107, 1.593], [3.394, 4.997, 9.974], [2.682, 10.683, 4.538], [8.752, 6.707, 5.311], [10.52, 1.907, 5.69], [1.283, 4.768, 7.967], [5.678, 5.375, 10.822], [8.663, 10.658, 2.285], [1.107, 6.699, 10.384], [7.195, 1.61, 11.561], [0.428, 3.246, 2.402], [9.412, 9.538, 5.542], [10.308, 11.462, 6.578], [9.135, 0.137, 8.531], [7.444, 10.057, 4.19], [1.861, 3.327, 6.3], [8.786, 4.752, 10.569], [3.435, 8.58, 3.74], [10.586, 7.873, 4.454], [5.546, 9.167, 2.937], [7.107, 5.817, 3.887], [0.904, 3.814, 11.12], [8.684, 5.339, 2.133], [6.032, 7.111, 1.976], [2.326, 5.177, 4.768], [4.811, 7.448, 7.112], [4.448, 0.058, 11.268], [11.201, 10.906, 11.474], [2.067, 1.322, 1.128], [9.517, 10.05, 10.017], [6.306, 11.101, 5.918], [10.819, 5.019, 3.17], [3.106, 9.498, 9.933], [9.339, 1.127, 2.383], [10.206, 8.877, 2.398], [0.611, 6.847, 5.744], [2.714, 4.098, 2.59], [0.8, 0.461, 7.268], [10.225, 4.881, 5.623], [4.356, 5.602, 1.33], [11.51, 2.319, 8.614], [1.398, 11.3, 10.303], [4.4, 0.473, 4.974], [6.492, 9.164, 7.591]]}}, "run_times": ["melt and quenches on learned NEPs in LAMMPS, and an anneal on PET-MAD-S 1.6, 6 runs (100 atoms): 2,219 to 3,463 s each on 4 vCPUs (AMD EPYC, Intel Xeon).", "r²SCAN+rVV10 relaxation in VASP, 6 runs (100 atoms): 310 to 1,520 s each on 16 vCPUs (AMD EPYC, Intel Xeon).", "r²SCAN response to a field in VASP, 3 runs (100 atoms): 1,692 to 3,206 s each on 16 vCPUs (AMD EPYC, Intel Xeon).", "r²SCAN+rVV10 force constants in VASP, 3 runs (100 atoms): 451 to 570 s each on 16 vCPUs (AMD EPYC, Intel Xeon).", "r²SCAN+rVV10 elastic constants in VASP, 6 runs (100 atoms): 577 to 950 s each on 16 vCPUs (AMD EPYC, Intel Xeon).", "HSE06 levels in VASP, 4 runs (100 atoms): 81 to 150 s each on 16 vCPUs (AMD EPYC, Intel Xeon).", "r²SCAN optical spectrum in VASP, 4 runs (100 atoms): 254 to 806 s each on 16 vCPUs (AMD EPYC).", "r²SCAN response to a field in VASP, with no result: 35 s on 16 vCPUs (Intel Xeon)."]}